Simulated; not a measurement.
{"formula": "Al(NH3)3Cl3", "space_group": "P-1", "property": "band gap", "method": {"name": "HSE06, without phonons or spin–orbit coupling, but for the values that name the coupling", "program": "dft", "known_error": "In our tests on crystals of molecules or rare-gas atoms, HSE06's gap was 2 to 4.6 eV narrower than our G₀W₀'s and 3.8 narrower than one measured band gap, though 0.3 above one edge of absorption."}, "notes": ["Coordinates of k are in the reciprocal axes of the conventional cell."], "structure": {"cell": {"a": 5.675, "b": 6.457, "c": 9.38, "alpha": 86.32, "beta": 87.11, "gamma": 84.48}, "sites": [["Al", "1a", 0, 0, 0], ["Al", "1h", 0.5, 0.5, 0.5], ["N", "2i", 0.1777, 0.9899, 0.8076], ["N", "2i", 0.2068, 0.7503, 0.0736], ["N", "2i", 0.2721, 0.3253, 0.4243], ["H", "2i", 0.0702, 0.0417, 0.7262], ["H", "2i", 0.1105, 0.332, 0.4778], ["H", "2i", 0.1455, 0.6101, 0.0591], ["H", "2i", 0.2419, 0.8415, 0.7846], ["H", "2i", 0.2326, 0.7521, 0.1808], ["H", "2i", 0.24, 0.3594, 0.3189], ["H", "2i", 0.316, 0.0803, 0.7984], ["H", "2i", 0.3325, 0.1708, 0.4304], ["H", "2i", 0.3739, 0.7439, 0.0264], ["Cl", "2i", 0.2578, 0.8049, 0.4273], ["Cl", "2i", 0.2636, 0.2139, 0.0855], ["Cl", "2i", 0.2938, 0.4893, 0.722]], "relaxed_in": "r²SCAN+rVV10", "starting_structure": "a guess, made by putting other elements into another crystal's structure, and relaxing or resizing it with learned potentials"}, "values": {"band_gap_eV": 6.46, "gap_type": "indirect", "valence_top_at": "zone-boundary point k = (0.5, 0, 0)", "conduction_bottom_at": "Γ", "least_direct_gap_eV": 6.55, "least_direct_gap_at": "Γ", "band_gap_with_spin_orbit_eV": 6.45}, "ground_state": {"method": "r²SCAN+rVV10", "program": "dft", "energy_above_hull_meV_per_atom": 0, "band_gap_eV": 5.6, "magnetic_order": "none"}, "notes_on_the_results": {"notes": ["The gap with spin–orbit coupling is HSE06's, less the 0.01 eV that the coupling takes from the gap in r²SCAN on this structure."]}, "run_times": {"this_property": ["HSE06 single point with band energies (32 atoms, 18 k-points, bands at 6 k-points): 15 s on 16 vCPUs (Intel Xeon).", "r²SCAN single point, 2 runs (32 atoms): 7 s (32 k-points) and 26 s (112 k-points) on 16 vCPUs (Intel Xeon).", "r²SCAN single point with band energies, 2 runs (32 atoms, 32 k-points): 6 s (bands at 14 k-points) and 14 s (bands at 134 k-points) on 16 vCPUs (Intel Xeon).", "r²SCAN+SOC single point with band energies (32 atoms, 32 k-points, with a search for the band edges over many further k-points): 32 s on 16 vCPUs (Intel Xeon).", "Together these used 27 vCPU-minutes.", "Of these, the runs added for a study of the band edges with spin–orbit coupling (methods run: r²SCAN, r²SCAN+SOC) used 23 vCPU-minutes.", "A calculation may also rest on runs that weren't added for it."]}}